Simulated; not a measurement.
{"formula": "Ca12P6N", "space_group": "R-3", "property": "Bader charges", "method": {"name": "r²SCAN+rVV10, with Bader's analysis of the density", "program": "our DFT code", "known_error": "In our tests on over 100 crystals, our DFT code's and VASP's mean charges of an element differed by 0.01 e in the median, and by about 0.3 e at most, in perchlorates, where our DFT code's match a calculation with all the electrons."}, "notes": ["A Bader charge is not an oxidation state: in a salt it's usually smaller, and in an alloy it also counts how the atoms share the space.", "Our own script averages the atoms' charges, and gives any maximum of the density on a bond between two like atoms of a non-metal or metalloid to those atoms.", "Electrons between the atoms, as in an electride, count as an atom's unless the density has a maximum there."], "caution": "The crystal's structure or ground state is in some doubt; see the notes after the results.", "values": {"mean_charges_e": {"Ca": 1.35, "P": -2.33, "N": -2.17}, "mean_basin_volumes_Å3": {"Ca": 16.3, "P": 47.0, "N": 27.7}}, "structure": {"cell": {"a": 12.228, "c": 11.702}, "sites": [["Ca", "18f", 0.0366, 0.2199, 0.402], ["Ca", "18f", 0.0452, 0.1953, 0.8933], ["P", "18f", 0.0534, 0.2663, 0.6567], ["N", "3a", 0, 0, 0]], "relaxed_in": "r²SCAN+rVV10", "starting_structure": "a calculated one from the Alexandria database"}, "ground_state": {"method": "r²SCAN+rVV10", "program": "our DFT code", "energy_above_hull_meV_per_atom": 88, "magnetic_order": "ferromagnetic", "kind_of_order_is_decided_in_this_method": false}, "notes_on_the_results": {"notes": ["The remaining notes are on the crystal's structure and ground state.", "The magnetic order is undecided, since the lowest states are too close to rank with confidence. DFT often gives a metal weak moments that the real one lacks, so this one's may not be real."]}, "run_times": {"this_property": ["Our DFT code, r²SCAN+rVV10 single point with Bader charges, 2 runs (19 atoms, 160 k-points, spin-polarised): 32 to 94 s each on 16 vCPUs (AMD EPYC)."]}}